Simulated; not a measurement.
{"formula": "FeSi4P4", "space_group": "P1", "property": "spontaneous polarisation and its reversal", "method": {"name": "r²SCAN, with a search for a non-polar structure from which the Berry phase could be followed, at 0 K", "program": "The DFT code, with our own scripts for that search", "known_error": "The error of these figures isn't known, since our tests against measurement counted no such run."}, "notes": ["Of three far references that were found, DFT was given only the two that a learned potential, PET-OMat, chose after relaxing each itself. No value here is the potential's.", "The search can miss a real ferroelectric, as in our tests it did NaNO₂, which reverses by turning its groups.", "The remaining notes are on the crystal's structure and ground state.", "The gap in r²SCAN is typically 20 to 30% too narrow, by our tests."], "caution": "Some of these results are doubtful; see the notes after them.", "values": {"spontaneous_polarisation_μC_per_cm2": null, "switching_barrier_upper_bound_meV_per_atom": null, "polar_well_depth_upper_bound_meV_per_atom": null, "ideal_switching_field_upper_bound_MV_per_cm": null}, "structure": {"cell": {"a": 4.873, "b": 5.545, "c": 6.06, "alpha": 85.34, "beta": 68.37, "gamma": 70.39}, "sites": [["Fe", "1a", 0, 0, 0], ["Si", "1a", 0.2385, 0.3382, 0.431], ["Si", "1a", 0.3458, 0.5999, 0.8853], ["Si", "1a", 0.681, 0.7771, 0.2165], ["Si", "1a", 0.8473, 0.9715, 0.6973], ["P", "1a", 0.1568, 0.0112, 0.3092], ["P", "1a", 0.3296, 0.2194, 0.7686], ["P", "1a", 0.6341, 0.3998, 0.1177], ["P", "1a", 0.7637, 0.6423, 0.5646]], "relaxed_in": "r²SCAN", "starting_structure": "a calculated one from the Materials Project"}, "ground_state": {"method": "r²SCAN", "program": "dft", "energy_above_hull_meV_per_atom": 0, "magnetic_order": "none"}, "notes_on_the_results": {"notes": ["This run failed a check, so its figures are only in these notes, as calculated, and aren't given as values. The non-polar structure that was found is so distant that, without a firm path to it, it says little of the polar well.", "No polarisation or barrier is given. The reference is a non-polar structure halfway to the reversed crystal, but it has no gap, or one under 0.15 eV, in r²SCAN (whose gaps are usually too narrow). Each atom is taken straight to a nearby place of its kind in the reversed copy, so routes on which a group turns far, and most on which layers slide, aren't tried.", "Relaxed with its symmetry held, the reference has space group P-1, and came out 504 meV per atom above the crystal.", "With its own axes and origin, it has a = 4.99 Å, b = 5.294 Å, c = 5.537 Å, alpha = 87.25°, beta = 88.07° and gamma = 71.94°, with Fe at 1a (0, 0, 0), Si at 2i (0.1382, 0.3299, 0.132), Si at 2i (0.3276, 0.8492, 0.3105), P at 1e (0.5, 0.5, 0), P at 1g (0, 0.5, 0.5) and P at 2i (0.249, 0.0621, 0.6778).", "The reference lies so high that it says little of how firmly the crystal is polar, and no depth is given for the polar well.", "The search found only far references, which take a large shear, or a shift of over 1.2 Å for some atom or 0.56 Å as a root mean square. A real crystal may well not switch by so long a route."]}, "run_times": {"this_property": ["The learned potential PET-OMat, screening of polarisation-switching paths (9 atoms, 3 paths): 13 s on 4 vCPUs (Intel Xeon).", "r²SCAN relaxation, 5 runs (9 atoms): from 11 s (75 k-points, 18 steps) to 37 s (720 k-points, 7 steps) on 16 vCPUs (AMD EPYC), summing to 1.7 min.", "r²SCAN single point, 2 runs (9 atoms): 12 s (672 k-points) and 13 s (720 k-points) on 16 vCPUs (AMD EPYC).", "Together these used 34 vCPU-minutes."]}}